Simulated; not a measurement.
{"formula": "PdGaF6", "space_group": "P-1", "property": "dielectric response", "method": {"name": "r²SCAN finite displacements for the vibrations and the Born charges, by forces and Berry phases, and HSE06 perturbation theory for the electronic permittivity, at 0 K, in its magnetic order", "program": "dft", "known_error": "In our tests of this method on magnetic insulators in which HSE06 gave a value, most of them with a U, the electronic permittivity was typically 5% from the measured one (12 crystals, whose mean errors reached 10%), and the static one typically 7% (15, many measured at room temperature, whose mean errors reached 21%), but no tested crystal had a moment on a 4d or 5d metal."}, "notes": ["Perturbation theory here doesn't take r²SCAN with spin, so the electronic permittivity is HSE06's, on the same structure.", "The indices and the reflectance, at normal incidence, hold well below the gap and above the vibrations, and the polarisability is by Clausius and Mossotti's relation. A single permittivity is a mean over directions, and the single index and the reflectance follow from the mean electronic permittivity. The principal indices are listed lowest first, and the birefringence is their spread.", "Tensors have x along a and y in the plane of a and b, and a Born tensor is that of the atom at its site's listed position, with a row for each direction of the field. An element's sites are numbered in the structure's order.", "The listed frequencies are harmonic, at Γ and transverse, with each degenerate set given once. Stability away from Γ wasn't calculated.", "The remaining notes are on the crystal's structure and ground state.", "r²SCAN can choose the wrong magnetic order, or give one to a crystal that really has none."], "caution": "Some of these results are doubtful; see the notes after them.", "structure": {"cell": {"a": 4.908, "b": 4.927, "c": 5.304, "alpha": 62.81, "beta": 89.69, "gamma": 61.44}, "sites": [["Pd", "1a", 0, 0, 0], ["Ga", "1f", 0.5, 0, 0.5], ["F", "2i", 0.1132, 0.1437, 0.2526], ["F", "2i", 0.2507, 0.1523, 0.7433], ["F", "2i", 0.4198, 0.4571, 0.2697]], "relaxed_in": "r²SCAN", "starting_structure": "a calculated one from the Alexandria database"}, "values": {"static_permittivity": 6.23, "electronic_permittivity": 2.84, "ionic_permittivity": 3.39, "refractive_index": 1.69, "principal_refractive_indices": [1.652, 1.686, 1.717], "birefringence": 0.065, "reflectance_below_the_gap": 0.065, "electronic_polarisability_Å3_per_formula_unit": 8.75, "static_permittivity_tensor": [[6.24, -0.24, 0.1], [-0.24, 5.4, 1.0], [0.1, 1.0, 7.04]], "electronic_permittivity_tensor": [[2.83, 0.04, -0.04], [0.04, 2.76, 0.02], [-0.04, 0.02, 2.94]], "born_charges_e": [{"site": "Pd", "mean": 2.92, "tensor": [[2.95, 0.43, -0.07], [-0.13, 2.82, 0.13], [-0.16, 0.15, 3.0]]}, {"site": "Ga", "mean": 3.69, "tensor": [[3.62, -0.94, 0.04], [0.86, 3.41, 0.14], [0.05, 0.17, 4.02]]}, {"site": "F1", "mean": -1.08, "tensor": [[-1.18, -0.37, -0.7], [-0.5, -0.89, -0.49], [-0.73, -0.45, -1.17]]}, {"site": "F2", "mean": -1.07, "tensor": [[-1.35, 0.45, 0.75], [0.24, -0.74, -0.29], [0.73, -0.33, -1.14]]}, {"site": "F3", "mean": -1.15, "tensor": [[-0.76, 0.17, -0.04], [-0.11, -1.49, 0.64], [0.05, 0.62, -1.2]]}], "infrared_active_frequencies_cm-1": [158, 196, 205, 220, 223, 235, 316, 372, 384, 534, 541, 560], "permittivity_that_each_adds": [0.38, 0.09, 0.45, 0.62, 0.16, 0.14, 0.38, 0.08, 0.13, 0.39, 0.34, 0.21], "other_optical_frequencies_cm-1": [144, 161, 245, 269, 293, 314, 342, 462, 613], "highest_polar_longitudinal_frequency_cm-1": 652}, "ground_state": {"method": "r²SCAN", "program": "dft", "energy_above_hull_meV_per_atom": 53, "magnetic_order": "antiferromagnetic"}, "notes_on_the_results": {"notes": ["Of the 3.39 that the ions add to the mean permittivity, 0.62 comes from the vibration at 220 cm⁻¹ (kinetic energy 49% Ga and 43% F), 0.45 from that at 205 cm⁻¹ (41% Ga, 34% F and 24% Pd) and 0.39 from that at 534 cm⁻¹ (81% F and 16% Pd). The lowest vibration that adds 0.1 or more is at 158 cm⁻¹ (92% F), and adds 0.38. The polar vibrations' mean frequency, weighted by what each adds and taken over inverse squares, is 247 cm⁻¹.", "The lowest optical vibration's kinetic energy is 100% F, and the highest one's 100% F.", "Where the gap without exact exchange is narrow or closed, as it is here, HSE06's electronic permittivity can be far off.", "The structure's symmetry forbids piezoelectricity.", "For comparison, the crystal was relaxed again and calculated wholly in PBEsol, with a U of 3.5 eV on Pd. Its volume there is 1.0% larger. Its gap on the k-mesh is then 1.44 eV. That gives a mean electronic permittivity of 3.39 and a static one of 6.91, with the lowest vibration at 136 cm⁻¹. That relaxation, and any run in PBEsol with phonons or Berry phases, count in this record's times, but not in its values.", "The remaining notes are on the crystal's structure and ground state.", "Without a U, the gap in r²SCAN of a compound with moments on an open d shell can be several times too narrow."]}, "run_times": {"this_property": ["r²SCAN finite-difference Γ-point phonons with their ground state (16 atoms, 126 k-points, spin-polarised): 6.1 min on 16 vCPUs (Intel Xeon).", "r²SCAN single point with Berry-phase polarisation, 25 runs (16 atoms, 280 k-points, spin-polarised): 24 to 84 s each on 16 vCPUs (Intel Xeon), summing to 24 min.", "HSE06 single point (16 atoms, 48 k-points, spin-polarised): 41 s on 16 vCPUs (Intel Xeon).", "HSE06 DFPT permittivity and Born charges with their ground state (16 atoms, 48 k-points, further k-points of its own for the field's response, spin-polarised): 9.5 min on 32 vCPUs (Intel Xeon).", "PBEsol+U single point, 4 runs (16 atoms, spin-polarised): from 9 s (32 k-points, light settings) to 12 s (60 k-points) on 4 vCPUs (AMD EPYC), summing to 41 s.", "PBEsol+U single point (16 atoms, 200 k-points, spin-polarised): 11 s on 16 vCPUs (AMD EPYC).", "PBEsol+U search for the lowest filling of the orbitals, 2 runs (16 atoms, 18 k-points, spin-polarised, light settings): 5 s each on 4 vCPUs (AMD EPYC).", "PBEsol+U relaxation (16 atoms, 60 k-points, spin-polarised, 9 steps): 15 s on 16 vCPUs (AMD EPYC).", "PBEsol+U single point with band energies, 2 runs (16 atoms, 200 k-points, spin-polarised): 13 s (bands at 22 k-points) and 27 s (bands at 190 k-points) on 16 vCPUs (AMD EPYC).", "PBEsol+U DFPT Γ-point phonons, permittivity and Born charges with their ground state (16 atoms, 120 k-points, further k-points of its own for the field's response, spin-polarised): 3.0 min on 16 vCPUs (Intel Xeon).", "Together these used 15 vCPU-hours."]}}